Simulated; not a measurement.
{"material": "amorphous SiO₂/largely crystalline HfO₂ with an oxide layer of Nb, at 3.6×10¹⁴ cations/cm²", "family": "thinner and thicker dipole layers between amorphous silica and largely crystalline hafnia", "design": {"dopant": "Nb", "codopant": null, "share": 50, "cations": 4}, "added_cations_1e14_per_cm2": {"Nb": 3.63}, "method": "Learned potentials made this structure. NEP89 quenched the two films, and PET-MAD relaxed them, and then, with every mass set to 25 u, melted the middle of the stack at 5000 K, held it at 3200 K for 4.5 ps, cooled it to 1400 K in 9 ps and then to 100 K, and relaxed it. r²SCAN at 500 eV (PAW, Γ point, dipole correction) then relaxed it for up to 12 steps, towards 0.12 eV/Å. Atoms tagged 0 stayed where the potentials put them, and those tagged 2 moved as one body. The undoped stacks' and crystalline oxides' values were calculated beforehand in the DFT code, with the same PAW files. A threshold shift is the vacuum step of a blank, which is the same stack with a layer of HfO₂, less this stack's. The blank's layer has as many cations as this one. What HSE06 adds to the blank is taken from a blank with eight. No cell was tested for whether bonds still join the silica to the hafnia.", "check_against_measurements": "At this dose the method failed its check. With La, Al and Y, mean shifts from the blank were 0.165 V off, where predicting no shift gives 0.166, though the three came out in the measured order. From the stack with no layer, which wasn't the check's zero, they were 0.05 V off. The measured values were interpolated or scaled from other doses, and the other elements and quantities are unchecked at this one. No measured shift was compared for Nb.", "limits": "There is no silicon channel, gate metal or fixed charge, and the layer was put at the interface by hand. The potentials have no explicit long-range electrostatics. PET-MAD's energies favour large dipoles more than r²SCAN's do, so it probably exaggerates differences between layers. The slab's free faces can set its gap. The melt's height is fixed by an assumed volume for each oxide, which the added thickness mostly repeats.", "note": "This is one small glass. Its step scatters from glass to glass by 0.6 to 1.2 V, depending on the layer, so only the mean of many is a prediction. A state's shares are as the DFT code divides it among the atoms, and another division would give other shares.", "zero_of_the_shifts": "The blank only adds HfO₂ to HfO₂, which should shift nothing, yet its vacuum step lies 0.21 ± 0.05 V from that of the stack with no layer, for an unknown cause. So the zero of these shifts is unsure by about that much, and those from the blank were mostly more negative than the measured ones.", "threshold_shift_of_all_cells_V": {"mean": -0.245, "standard_error": 0.067, "cells": 128, "mean_from_the_stack_with_no_layer": -0.032}, "r2SCAN": {"vacuum_step_hafnia_less_silica_eV": -1.746, "slab_gap_eV": 3.699, "highest_filled_state_shares": {"Si": 0.01, "O": 0.95, "Hf": 0.03, "Nb": 0.01}, "lowest_empty_state_shares": {"Si": 0.0, "O": 0.33, "Hf": 0.1, "Nb": 0.57}, "threshold_shift_V": 0.412, "largest_force_left_eV_per_angstrom": 0.11, "dopants": {"Nb": {"effective_coordination_number": 4.43, "oxygen_bond_angstrom": 1.899, "share_of_its_oxygens_on_Si": 0.2, "share_of_its_oxygens_on_Hf": 0.9}}, "Si_O_Si_bridges": 43, "oxygens_on_one_Si": 10, "O_O_bonds": 0}, "structure_from_the_learned_potentials": {"cell_angstrom": [10.5, 10.5, 29.0], "elements": "Si O O Si Si O O O O Si O O O Si O Si O Si O O O O Si O Si Si Si Si O O Si O O O Si Si Si Si O O O O Si O O O Si O O O O O O O O Si O O O O O O O O O Si O Si O Si O Si O O O Hf O O Hf O Hf Hf Hf O O Hf Hf O Hf O O O Hf O Hf O O O O O Hf Hf O O Hf O Hf O O O O O O Hf Hf O O Hf O O O O O Hf O Hf O O O Hf O Hf O O O Hf Hf O O Hf O O O O O O Nb O O O O Nb Nb O O Nb O O", "tags": "01111010111010101101110001110011001101001000010100111111110111100010000121221121212121122221121111212221221111211112212212112222221221121211212111111111111111", "positions_angstrom": [[6.169, 8.598, 8.84], [1.189, 9.995, 11.617], [9.667, 3.12, 10.067], [10.136, 9.888, 11.174], [8.984, 4.887, 13.821], [3.147, 6.063, 7.081], [3.183, 5.656, 11.306], [7.966, 6.501, 6.338], [5.352, 8.183, 10.137], [8.526, 7.791, 12.811], [9.209, 6.498, 13.507], [3.481, 0.656, 8.501], [3.927, 10.109, 14.724], [1.668, 5.991, 7.771], [5.577, 9.323, 12.593], [1.436, 3.488, 6.472], [3.175, 1.039, 16.839], [3.698, 1.156, 15.29], [7.749, 8.847, 9.032], [10.433, 1.188, 14.506], [5.076, 1.363, 10.48], [1.105, 7.279, 11.678], [9.06, 3.06, 6.818], [9.16, 4.525, 7.462], [2.323, 1.757, 8.689], [10.39, 3.637, 11.423], [4.561, 5.263, 12.053], [1.743, 6.099, 10.778], [2.502, 4.258, 5.459], [5.231, 5.897, 5.681], [8.804, 7.863, 9.75], [9.243, 4.132, 12.407], [0.892, 1.212, 9.21], [1.892, 6.64, 9.251], [4.933, 8.174, 11.678], [2.104, 2.612, 13.055], [6.396, 6.218, 6.825], [1.835, 8.606, 12.233], [6.425, 4.864, 7.762], [9.197, 1.808, 7.851], [2.806, 4.52, 15.831], [5.918, 7.503, 7.681], [6.14, 3.351, 7.185], [2.119, 2.193, 7.136], [5.834, 2.175, 8.255], [3.03, 2.866, 9.686], [3.899, 4.96, 6.108], [3.355, 8.491, 11.793], [10.445, 3.09, 5.877], [4.702, 3.563, 6.436], [1.469, 8.746, 13.812], [3.418, 2.277, 12.203], [0.758, 4.858, 10.861], [0.782, 2.426, 12.098], [7.499, 4.449, 14.277], [4.182, 2.671, 10.857], [5.376, 6.663, 12.148], [9.345, 0.636, 10.504], [7.493, 2.953, 6.303], [4.386, 4.723, 13.576], [8.212, 7.433, 11.234], [10.108, 8.74, 10.049], [10.053, 4.355, 14.917], [9.209, 6.753, 8.669], [0.376, 6.528, 6.851], [5.028, 0.92, 8.919], [9.476, 9.237, 12.653], [9.854, 1.72, 9.334], [5.696, 10.062, 8.419], [9.309, 6.097, 7.221], [1.32, 4.409, 7.832], [2.957, 5.039, 14.333], [7.327, 10.233, 21.723], [9.241, 9.648, 15.984], [2.073, 2.497, 23.489], [5.577, 3.868, 22.014], [9.075, 8.962, 19.933], [2.683, 6.599, 14.138], [3.829, 6.452, 23.116], [1.759, 6.458, 19.364], [2.076, 3.867, 22.016], [2.79, 8.072, 15.448], [9.076, 9.119, 22.016], [5.587, 3.427, 19.907], [5.579, 5.307, 23.54], [7.542, 7.504, 19.446], [1.975, 10.301, 17.937], [7.325, 7.707, 21.532], [0.329, 6.454, 23.116], [0.324, 7.706, 21.532], [9.076, 7.748, 23.489], [6.208, 10.123, 15.991], [9.056, 10.201, 18.121], [5.578, 0.057, 23.539], [0.326, 2.512, 19.308], [4.046, 6.069, 18.37], [2.41, 1.797, 14.441], [8.406, 2.37, 15.991], [2.074, 7.747, 23.491], [3.825, 3.618, 17.981], [2.076, 9.118, 22.018], [7.328, 6.453, 23.115], [3.821, 7.706, 21.533], [1.453, 9.671, 15.992], [0.327, 1.204, 23.114], [0.326, 10.231, 21.726], [10.27, 2.684, 15.951], [1.995, 6.883, 16.78], [7.262, 0.704, 18.256], [9.072, 3.618, 19.855], [0.323, 2.455, 21.53], [1.909, 4.166, 13.44], [2.022, 3.679, 19.902], [6.629, 3.269, 15.617], [7.52, 2.373, 19.426], [9.076, 0.057, 23.54], [3.82, 2.455, 21.53], [3.701, 2.305, 19.468], [0.328, 4.983, 21.727], [2.077, 0.056, 23.54], [0.604, 3.719, 17.606], [5.574, 2.498, 23.485], [6.86, 3.296, 17.737], [3.635, 7.72, 19.37], [2.079, 5.305, 23.541], [3.827, 1.204, 23.114], [9.074, 2.498, 23.485], [3.827, 4.982, 21.726], [5.574, 7.748, 23.488], [9.077, 3.869, 22.014], [6.575, 5.864, 19.107], [7.327, 1.205, 23.112], [3.826, 10.231, 21.726], [9.362, 6.545, 19.106], [2.096, 8.986, 19.869], [5.576, 9.119, 22.015], [5.716, 9.915, 17.966], [7.322, 2.458, 21.529], [5.711, 4.941, 16.334], [2.253, 5.059, 17.652], [9.078, 5.307, 23.54], [1.97, 1.179, 19.398], [7.328, 4.984, 21.724], [7.453, 8.705, 17.906], [4.842, 7.729, 15.285], [5.085, 4.008, 11.131], [5.494, 4.695, 18.13], [4.835, 0.75, 19.134], [7.447, 8.262, 13.913], [5.053, 2.073, 15.199], [9.254, 1.146, 19.571], [5.78, 9.08, 14.535], [0.298, 7.615, 19.473], [0.164, 1.091, 17.501], [0.298, 8.936, 18.12], [0.022, 9.909, 14.759], [5.545, 8.566, 19.717], [3.698, 8.986, 17.726]]}, "structure_after_r2SCAN": {"cell_angstrom": [10.5, 10.5, 29.0], "elements": "Si O O Si Si O O O O Si O O O Si O Si O Si O O O O Si O Si Si Si Si O O Si O O O Si Si Si Si O O O O Si O O O Si O O O O O O O O Si O O O O O O O O O Si O Si O Si O Si O O O Hf O O Hf O Hf Hf Hf O O Hf Hf O Hf O O O Hf O Hf O O O O O Hf Hf O O Hf O Hf O O O O O O Hf Hf O O Hf O O O O O Hf O Hf O O O Hf O Hf O O O Hf Hf O O Hf O O O O O O Nb O O O O Nb Nb O O Nb O O", "tags": "01111010111010101101110001110011001101001000010100111111110111100010000121221121212121122221121111212221221111211112212212112222221221121211212111111111111111", "positions_angstrom": [[6.169, 8.598, 8.84], [1.212, 10.018, 11.566], [9.665, 3.124, 10.059], [10.159, 9.904, 11.135], [8.991, 5.006, 13.767], [3.147, 6.063, 7.081], [3.195, 5.694, 11.31], [7.966, 6.501, 6.338], [5.355, 8.196, 10.141], [8.533, 7.888, 12.803], [9.233, 6.608, 13.49], [3.481, 0.656, 8.501], [3.958, 10.269, 14.652], [1.668, 5.991, 7.771], [5.592, 9.361, 12.582], [1.436, 3.488, 6.472], [3.26, 1.185, 16.8], [3.727, 1.305, 15.233], [7.749, 8.847, 9.032], [10.408, 1.325, 14.455], [5.062, 1.379, 10.481], [1.122, 7.31, 11.69], [9.06, 3.06, 6.818], [9.16, 4.525, 7.462], [2.323, 1.757, 8.689], [10.374, 3.692, 11.399], [4.57, 5.293, 12.059], [1.753, 6.128, 10.782], [2.502, 4.258, 5.459], [5.231, 5.897, 5.681], [8.811, 7.874, 9.744], [9.226, 4.23, 12.362], [0.892, 1.212, 9.21], [1.892, 6.64, 9.251], [4.948, 8.197, 11.686], [2.092, 2.727, 13.048], [6.396, 6.218, 6.825], [1.848, 8.647, 12.229], [6.425, 4.864, 7.762], [9.197, 1.808, 7.851], [2.709, 4.681, 15.829], [5.918, 7.503, 7.681], [6.14, 3.351, 7.185], [2.119, 2.193, 7.136], [5.834, 2.175, 8.255], [3.032, 2.876, 9.674], [3.899, 4.96, 6.108], [3.372, 8.522, 11.808], [10.445, 3.09, 5.877], [4.702, 3.563, 6.436], [1.478, 8.853, 13.802], [3.395, 2.336, 12.203], [0.762, 4.891, 10.83], [0.768, 2.507, 12.11], [7.502, 4.597, 14.234], [4.176, 2.694, 10.855], [5.392, 6.69, 12.158], [9.337, 0.639, 10.49], [7.493, 2.953, 6.303], [4.374, 4.787, 13.594], [8.213, 7.493, 11.238], [10.122, 8.749, 10.018], [10.069, 4.493, 14.854], [9.209, 6.753, 8.669], [0.376, 6.528, 6.851], [5.028, 0.92, 8.919], [9.5, 9.305, 12.616], [9.854, 1.72, 9.334], [5.696, 10.062, 8.419], [9.309, 6.097, 7.221], [1.32, 4.409, 7.832], [2.942, 5.162, 14.327], [7.276, 10.568, 21.676], [9.245, 9.849, 15.961], [2.023, 2.832, 23.441], [5.527, 4.204, 21.966], [9.034, 9.277, 19.887], [2.735, 6.735, 14.145], [3.778, 6.787, 23.069], [1.72, 6.758, 19.359], [2.026, 4.202, 21.968], [2.801, 8.239, 15.431], [9.026, 9.454, 21.968], [5.552, 3.767, 19.858], [5.529, 5.642, 23.492], [7.5, 7.802, 19.407], [1.96, 10.554, 17.891], [7.275, 8.042, 21.484], [0.278, 6.789, 23.069], [0.274, 8.041, 21.484], [9.026, 8.084, 23.442], [6.228, 10.337, 15.938], [9.014, 10.473, 18.06], [5.528, 0.392, 23.491], [0.295, 2.794, 19.256], [3.998, 6.284, 18.401], [2.401, 1.944, 14.452], [8.409, 2.558, 16.001], [2.023, 8.082, 23.444], [3.801, 3.848, 17.919], [2.026, 9.453, 21.97], [7.278, 6.789, 23.068], [3.771, 8.041, 21.485], [1.458, 9.872, 15.953], [0.276, 1.54, 23.066], [0.276, 10.567, 21.678], [10.271, 2.848, 15.9], [1.982, 7.086, 16.773], [7.225, 0.958, 18.246], [9.021, 3.911, 19.809], [0.272, 2.79, 21.482], [1.91, 4.289, 13.408], [1.983, 4.005, 19.832], [6.61, 3.454, 15.577], [7.483, 2.653, 19.384], [9.026, 0.392, 23.492], [3.77, 2.79, 21.483], [3.684, 2.585, 19.434], [0.278, 5.318, 21.679], [2.027, 0.391, 23.492], [0.539, 3.953, 17.562], [5.524, 2.834, 23.437], [6.801, 3.518, 17.685], [3.598, 7.983, 19.327], [2.029, 5.641, 23.493], [3.777, 1.54, 23.067], [9.024, 2.834, 23.438], [3.777, 5.317, 21.678], [5.524, 8.083, 23.44], [9.027, 4.204, 21.966], [6.58, 6.174, 18.929], [7.277, 1.54, 23.065], [3.776, 10.566, 21.678], [9.318, 6.841, 19.1], [2.064, 9.284, 19.822], [5.526, 9.454, 21.968], [5.677, 10.192, 17.917], [7.272, 2.793, 21.481], [5.663, 5.14, 16.242], [2.208, 5.264, 17.655], [9.028, 5.642, 23.492], [1.955, 1.481, 19.329], [7.277, 5.319, 21.676], [7.422, 8.982, 17.863], [4.862, 7.899, 15.314], [5.085, 4.026, 11.146], [5.464, 4.962, 18.048], [4.824, 1.041, 19.116], [7.486, 8.394, 13.922], [5.066, 2.239, 15.124], [9.228, 1.449, 19.492], [5.808, 9.22, 14.532], [0.259, 7.904, 19.437], [0.182, 1.323, 17.457], [0.264, 9.206, 18.077], [0.016, 10.054, 14.719], [5.507, 8.86, 19.676], [3.677, 9.199, 17.687]]}, "run_times": ["melt and quench of 2 cells with the learned potential PET-MAD, 64 runs (158 atoms): 1,985 to 5,702 s each on 4 vCPUs (AMD EPYC, Intel Xeon).", "r²SCAN relaxation, 128 runs (158 atoms): 85 to 743 s each on 16 vCPUs (AMD EPYC, Intel Xeon).", "HSE06 single point, 4 runs (158 atoms): 402 to 542 s each on 16 vCPUs (AMD EPYC)."]}